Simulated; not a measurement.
{"formula": "Pb3AlF9·H2O", "space_group": "P-1", "property": "Bader charges", "method": {"name": "r²SCAN, with Bader's analysis of the density", "program": "our DFT code", "known_error": "In our tests on over 100 crystals, our DFT code's and VASP's mean charges of an element differed by 0.01 e in the median, and by about 0.3 e at most, in perchlorates, where our DFT code's match a calculation with all the electrons."}, "notes": ["Sites are numbered by element in the order of the structure's list, and are given only where an element's atoms differ by 0.05 e or more.", "A Bader charge is not an oxidation state: in a salt it's usually smaller, and in an alloy it also counts how the atoms share the space.", "Our own script averages the atoms' charges, and gives any maximum of the density on a bond between two like atoms of a non-metal or metalloid to those atoms.", "The values leave out spin–orbit coupling.", "The remaining notes are on the crystal's structure and ground state.", "The gap of a halide in r²SCAN is typically 25 to 35% too narrow, by our tests.", "With spin–orbit coupling a gap in r²SCAN is usually too narrow, so it needn't be nearer the real one than the gap without."], "values": {"mean_charges_e": {"Pb": 1.63, "Al": 2.64, "O": -1.25, "H": 0.64, "F": -0.84}, "charges_of_unlike_sites_e": {"F1": -0.78, "F2": -0.86, "F3": -0.86, "F4": -0.79, "F5": -0.86, "F6": -0.87, "F7": -0.87, "F8": -0.87, "F9": -0.79}, "mean_basin_volumes_Å3": {"Pb": 20.4, "Al": 3.0, "O": 16.2, "H": 1.6, "F": 13.7}}, "structure": {"cell": {"a": 5.645, "b": 5.87, "c": 12.663, "alpha": 99.12, "beta": 93.82, "gamma": 90.72}, "sites": [["Pb", "2i", 0.1884, 0.3775, 0.1343], ["Pb", "2i", 0.2301, 0.989, 0.3834], ["Pb", "2i", 0.2533, 0.5557, 0.6192], ["Al", "2i", 0.3011, 0.1218, 0.8074], ["O", "2i", 0.1605, 0.7207, 0.0174], ["H", "2i", 0.1, 0.8395, 0.0717], ["H", "2i", 0.3287, 0.7603, 0.0144], ["F", "2i", -0.0036, 0.2595, 0.51], ["F", "2i", 0.0256, 0.9842, 0.8336], ["F", "2i", 0.1292, 0.3775, 0.7919], ["F", "2i", 0.1617, 0.369, 0.3278], ["F", "2i", 0.231, 0.0185, 0.664], ["F", "2i", 0.3687, 0.2184, 0.9474], ["F", "2i", 0.4422, 0.7234, 0.2283], ["F", "2i", 0.4654, 0.8616, 0.8076], ["F", "2i", 0.4956, 0.2506, 0.5033]], "relaxed_in": "r²SCAN", "starting_structure": "a measured one from the Crystallography Open Database"}, "ground_state": {"method": "r²SCAN", "program": "our DFT code", "energy_above_hull_meV_per_atom": 0, "magnetic_order": "none"}, "run_times": {"this_property": ["Our DFT code, r²SCAN single point with Bader charges (32 atoms, 112 k-points): 29 s on 16 vCPUs (AMD EPYC)."]}}